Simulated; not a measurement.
{"formula": "WMoO6", "space_group": "Amm2", "property": "point defect", "of": {"defect": "O vacancy", "site": ["O", "4e", 0.5, 0.2443, 0.3425]}, "method": {"name": "r²SCAN supercell at one k-point, searched from several starting structures in PBEsol, corrected for its size, and set against HSE06's band edges", "program": "VASP 6.6.1, with our DFT code for the band edges and the permittivity, and pydefect 0.10.1 for the correction", "known_error": "Seven anion vacancies' levels were 0.6 eV from measured ones on average; formation energies were 0.5 eV off for Schottky and Frenkel pairs, nearly all in halides, and a like calculation of neutral oxygen vacancies was 0.8 eV off."}, "notes": ["In such a compound of Mo and W, HSE06's gap may be too wide as well as too narrow, and the levels' depths err with it. The edges' error also passes into the formation energies of charged states, and of those with a shallow or localised carrier.", "The remaining notes are on the crystal's structure and ground state.", "The gap in r²SCAN is typically 20 to 30% too narrow, by our tests."], "caution": "Some of these results are doubtful; see the notes after them.", "values": {"host_band_gap_eV": 2.73, "stable_charges": [2, 1], "further_charges_may_be_stable": true, "transition_levels": [{"charges": "+2/+1", "above_valence_band_eV": null, "below_conduction_band_eV": null}], "formation_energy_with_fermi_level_at_valence_band_top_eV": {"+2": -3.28, "+1": null}, "formation_energy_with_fermi_level_in_mid_gap_eV": -0.55, "growth_for_these_energies": {"favours_the_defect": "most", "chemical_potentials_from_elements_at_0_K_eV": {"O": -1.22}, "in_equilibrium_with": ["the phases into which the crystal would decompose, in its place", "solid WO₃ from the Materials Project", "solid Mo₉O₂₆ from the Materials Project"]}, "opposite_growth": {"chemical_potentials_from_elements_at_0_K_eV": {"O": -1.1}, "in_equilibrium_with": ["the phases into which the crystal would decompose, in its place", "O₂ gas at 1000 K and 1 bar"], "adds_to_formation_energy_eV": 0.12}, "unpaired_electrons": {"+2": 0, "+1": 1}}, "structure": {"cell": {"a": 7.364, "b": 5.512, "c": 5.559}, "sites": [["W", "2a", 0, 0, 0], ["Mo", "2b", 0.5, 0, 0.1482], ["O", "4c", 0.2509, 0, 0.0693], ["O", "4d", 0, 0.2455, 0.7965], ["O", "4e", 0.5, 0.2443, 0.3425]], "relaxed_in": "r²SCAN", "starting_structure": "a calculated one from the Materials Project"}, "ground_state": {"method": "r²SCAN", "program": "our DFT code", "energy_above_hull_meV_per_atom": 7, "magnetic_order": "none"}, "notes_on_the_results": {"notes": ["Charges from +2 to 0 were calculated, in a supercell of 64 atoms whose images lie 10.7 Å apart. There, at one mean-value k-point, away from Γ, VASP relaxed six defect structures with PBEsol, and then, with r²SCAN, the best at each charge that the defect held. A relaxation stops, often at its first step in the second functional, once it is predicted to gain under 4 meV more in the first or 8 meV in the second, and that gain is counted. One that runs out of steps may have up to 50 meV left. The size correction (after Kumagai and Oba) uses a static permittivity of 9 to 176 by axis. Of three sites it is on the one that is lowest at a charge of +2, by 0.33 and 1.47 eV in PBEsol. Its other charges were started only there, and on another site its levels may differ.", "Aligned by the mean electrostatic potential, HSE06's valence-band top lies 0.66 eV below r²SCAN's, and its conduction-band bottom 0.28 eV above r²SCAN's, whose gap is 1.79 eV with the supercell's settings. These values leave out spin–orbit coupling, which narrows the ground state's gap by 0.07 eV. Unless it is said below, a deep level stays put while those edges move, so its depth changes by that edge's shift.", "It isn't known whether the defect can turn negative.", "At a charge of +2, its nearest Mo (at first 1.73 Å away) moves about 0.55 Å outwards. At a charge of +1 the defect has the localised electron. 41% of its orbital is on one Mo, with 21% in all on two more Mo nearby. The first Mo's 6 bonds to O, of 1.70 to 2.16 Å, lengthen by between 0.00 and 0.08 Å.", "These energies put the crystal 7 meV per atom above its competing phases of other formulas, which is within the functional's error, so it is taken as level with them, which narrows the chemical potentials' range or fixes them.", "The following capture's numbers are only for information, and aren't settled, since the energy of one of its two charges isn't. At a charge of +1 the defect can capture a hole from the valence-band top, which frees 1.92 eV. The atoms then move, by 6.1 amu^½ Å in mass-weighted distance, and give 0.58 eV to phonons, so the emission peaks at 1.34 eV. Of that relaxation, 0.48 eV is the correction for the cell's size, mostly for the ions' polarisation beyond it. The motion and its forces are only those within the cell. By the forces that set off that motion, the phonons' mean energy is 145 meV, and so the Huang–Rhys factor is 4.0. That makes the band 0.68 eV wide at half its height in the cold, and 0.69 eV at 300 K. The two states' parabolas cross 0.78 eV up, which is the classical barrier to capture without light. Any error in HSE06's gap passes into these energies.", "At a charge of +1 the electron is loosely trapped. In our tests such ones came out up to 1.1 eV deeper than in HSE06, so that charge's energy and levels aren't settled. Whether a charge more negative than +1 is stable isn't known, since that turns on an energy that this method can't give.", "These numbers aren't settled, and are only for information. With the Fermi level at the valence-band top, the formation energy came out at −1.36 eV at a charge of +1 and 1.36 eV or less at 0. A bound isn't a run's energy, but that of the next charge with a weakly bound carrier added. A localised carrier's energy is from an orbital of the distorted cell without it, and moves with its band edge from r²SCAN to HSE06. Counted from the valence-band top, the runs put the level (+2/+1) at 1.92 eV.", "O₂ is taken as no richer than at 1000 K and 1 bar, and all else is at 0 K. With the Fermi level less than 1.64 eV above the valence-band top its energy is below zero, so it would form until it had pushed the Fermi level back.", "Another form of this crystal is 4 meV per atom lower, so this one may be unstable to a distortion that this supercell can't hold."]}, "run_times": {"this_property": ["Our DFT code, r²SCAN single point (8 atoms, 72 k-points): 5 s on 4 vCPUs (AMD EPYC).", "Our DFT code, HSE06 single point with band energies (8 atoms, 72 k-points, bands at 2 k-points): 24 s on 16 vCPUs (AMD EPYC).", "Our DFT code, r²SCAN single point with band energies (8 atoms, 200 k-points, bands at 4 k-points): 11 s on 4 vCPUs (AMD EPYC).", "Our DFT code, r²SCAN DFPT Γ-point phonons, permittivity and Born charges with their ground state (8 atoms, 128 k-points, further k-points of its own for the field's response): 18 s on 16 vCPUs (AMD EPYC).", "Our DFT code, r²SCAN DFPT Γ-point phonons with their ground state (8 atoms, 512 k-points): 22 s on 16 vCPUs (AMD EPYC).", "pydefect, finite-size charge corrections, 10 runs: 2 to 4 s each on 4 vCPUs, summing to 30 s.", "Its runs, timed or not, include those on the perfect crystal, and any on an element, but not those behind its hull of competing phases."]}}